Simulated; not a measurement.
{"title": "HCl turning OH into H₂O, on bare hexagonal La₂O₃(0001) (after 1 HCl)", "sort": "an anion's removal by an acid", "process": "chemical etching, by neutral molecules or atoms in a vacuum, with no ions, light or solvent", "equation": "*La + *OH + HCl(g) → *La–Cl + H₂O(g)", "notation": "A star marks an atom that is bound to the rest of the solid, a dot a dangling bond, and (g) one molecule or atom in the gas. A cation is written with every halogen that touches it, shared ones included, and without its other anions, so that isn't its valence.", "surface": "bare hexagonal La₂O₃(0001). The surface had already been through *La + *O + HCl(g) → *La–Cl + *O–H. Each earlier step gave the lowest such product that a search found, whatever its barrier.", "molecules": ["HCl, hydrogen chloride"], "series": [{"series": "A molecule parts over two of the surface's atoms (the etchant: HCl; the proton's relay: none; the earlier steps: 1 × HCl on one anion; the atoms to which its halves are drawn: a cation and OH)", "what_changes": "the surface and its site", "here": "bare hexagonal La₂O₃(0001); La and OH"}, {"series": "A molecule parts over two of the surface's atoms (the etchant: HX; the proton's relay: none; the surface: bare hexagonal La₂O₃(0001); the earlier steps: 1 × HX on one O; the atoms to which its halves are drawn: La and OH)", "what_changes": "the halogen X", "here": "Cl"}], "method": {"slab": "The slab was cut from the bulk crystal, with 2 layers of five planes, of which the lowest is held. Its back is bare and relaxed. For this record DFT relaxed all but the 45 held atoms of the slab's 92 (La₃₆HO₅₄Cl), in a periodic cell of 11.79 by 11.79 Å at 120° (1.20 nm²) that is 27.5 Å high. The cell's sides and the held atoms' places were set beforehand, with our DFT code, another plane-wave PAW code.", "dft": "Plane-wave PAW DFT in VASP 6.6.1, with a cutoff of 500 eV, the Γ point alone, Gaussian smearing of 0.01 eV and a dipole correction. Each gas is one molecule in a box, at the same cutoff. The PAW datasets are VASP's Cl_h, H_GW, La_GW and O_GW_new, whose projectors are applied in real space on slabs. Structures were converged on r²SCAN+rVV10's own forces, to 0.03 eV/Å unless a doubt says otherwise, by our optimiser, in which a learned potential only chooses the next point. Each energy is then a single point from a fresh start, with its total moment held at a whole number. Where a closed shell on a slab had orbitals that polarise easily, or a narrow gap, a start with opposed moments was tried too, and a triplet if that won, if the gap was narrow or, in r²SCAN+rVV10, if one atom had filled and empty levels close together. A molecule with a small gap was tried at other total moments. Other methods began from r²SCAN+rVV10's moments, and on a slab kept an open shell's total. The lowest state is given, and that search can miss a lower one. The values in HSE06-D3(BJ), rev-vdW-DF2 and RPBE are such single points on r²SCAN+rVV10's structures, and not those methods' own minima or saddles. RPBE has no dispersion term, so can put a state that dispersion binds, as it does a large adsorbed molecule, far too high. Short launches in RPBE start each run, seed its spins, and print the charges of r²SCAN+rVV10's orbitals, which they then hold still. Their energies and forces, of which VASP can warn, aren't used. HSE06's exact exchange is on VASP's coarser grid (PRECFOCK = Fast), which by an estimate puts about 1% of such cases off by 0.02 to 0.05 eV, or over 10% of a small value.", "search": "Paths were searched with the potential PET-MAD (PET-MAD-S 1.6, learned from r²SCAN without spin), with D3(BJ) added. From 3 choices of reacting atoms it relaxed 240 poses with the bonds half made, tried to climb from 12 of them to saddles, and drove the bonds from 78 other starts, and found 0 paths. One of the lowest paths was then tried in DFT. A path, or another reaction altogether, may exist. Beside those counts, a second search from 26 new starts, with another learned potential, offered DFT one further path. The lowest product was also sought by a second search, from new starts.", "zero_point_terms": "They are harmonic, from the vibrations of 16 atoms at and around the reacting bonds, with all the others held. DFT's are from central differences of 0.03 Å, which soften the turning of an X–H, so that a free H₂'s or HF's reads up to about 200i cm⁻¹. "}, "known_errors": ["This sort of step hasn't been checked against measurements. Where 17 saddles from the same search were set against experiments, mostly for small molecules on silicon and metals, r²SCAN+rVV10's energy from the gas was off by 0.38 eV on average (70% of their mean size), and too low in 16. These checks, and any counts of repeated searches, are from calculations in our DFT code, another code. The quickest 26 of 28 steps that were searched afresh in both codes had the same sort of outcome, though in one a search found only a part of the path. Their r²SCAN+rVV10 barriers and other energies differed by a mean 0.018 eV (under 2%), and by at most 0.05 eV but for two reaction energies (0.13 and 0.28 eV), whose searches probably found different products. The other 2 weren't compared.", "In a random 44 steps with a whole barrier, a harder search from another seed moved that by a mean 0.04 eV (3%), and lowered no highest saddle by over 0.05 eV, but in two it found only a barrier 0.3 or 0.5 eV (5 or 48%) higher. Of eight with a partial or stray path, it lowered one by 1.05 eV (75% of those barriers' mean). Of 11 with no barrier, it gave a saddle in one. ", "Energies are electronic ones, extrapolated to no smearing, with no zero-point, thermal or entropy terms and no spin–orbit coupling. They hold for this slab and coverage, and the slab's size wasn't varied for this case.", "A surface that earlier steps prepared may not be in its lowest form. "], "doubts": ["Some of these results are doubtful; see the notes after them."], "reacting_bonds": {"mechanism_searched": "The molecule's Cl goes to La. Its H goes to OH, which leaves as H₂O.", "where_the_product's_search_began": "over two bonded atoms", "bonds_to_form": ["La73–Cl93", "O82–H94"], "bonds_to_break": ["Cl93–H94"], "bonds_free_to_break_or_stay": ["O82–La73", "O82–La74", "O82–La79"]}, "outcome": "No path for this step was found, so the barrier is unknown. The search ended thus: “It reacted in another way first.” The product is the lowest that a separate search with the potential found, relaxed by DFT.", "values": [{"quantity": "barrier", "definition": "No path was found.", "eV": null}, {"quantity": "reaction energy", "definition": "The energy of the products apart less that of the reactants apart. It's negative where the step releases energy.", "eV": {"r²SCAN+rVV10": -0.68, "HSE06-D3(BJ)": -0.88, "rev-vdW-DF2": -0.6, "RPBE": -0.49}, "agreement": "The slab's 3 methods with dispersion agree on the sign, and span 0.28 eV, or 41% of r²SCAN+rVV10's value. RPBE, without dispersion, has the same sign as r²SCAN+rVV10.", "zero_point_term_to_add_eV": {"r²SCAN+rVV10": 0.07}}], "states": {"about": "All of these are r²SCAN+rVV10's, unless a key names another method. An atom's number is its place in the cell, and a bonded neighbour is any atom within about 1.3 times the sum of the covalent radii, which at a saddle can be a mere contact. Stiff vibrations are the harmonic ones above 1300 cm⁻¹, of the atoms around the reacting bonds alone. A slab's gap and edges are those of the whole thin slab at its k-points, surface states and underside included, so they aren't the material's own. Where a molecule has no bound empty level, its LUMO is a state of its box. The dipole is the whole cell's, and is positive where its positive end is on top. Bader's charges are from VASP's smooth valence density, in basins that critic2 found, and in tests lay up to 0.23 e from those of our DFT code (about 6% of Si's, and 10% of H's). ", "in_order": [{"state": "the surface before the step", "is": "a minimum", "lengths_Å": {"O82–La73": 2.57, "O82–La74": 2.43, "O82–La79": 2.62}, "stiff_vibrations_per_cm": [3685], "bonded_neighbours_Å": {"La73": "O84 2.31, O85 2.32, O64 2.45, O82 2.57, O67 2.70, O68 2.76", "La74": "O83 2.32, O86 2.33, O82 2.43, O69 2.58, O68 2.63, O65 2.65", "La79": "O88 2.31, O90 2.35, O65 2.55, O82 2.62, O64 2.77, O70 2.85, Cl91 3.00", "O82": "H92 0.97, La74 2.43, La73 2.57, La79 2.62"}, "bader_charges_e": {"La73": 2.1, "La74": 2.1, "La79": 2.09, "O82": -1.4}, "gap_eV": {"r²SCAN+rVV10": 4.27, "HSE06-D3(BJ)": 5.22}, "band_edges_from_the_vacuum_eV": {"r²SCAN+rVV10": {"highest_filled": -6.07, "lowest_empty": -1.79}, "HSE06-D3(BJ)": {"highest_filled": -6.7, "lowest_empty": -1.48}}, "dipole_e_Å": -0.27}, {"state": "the arriving gas", "is": "a molecule of HCl", "lengths_Å": {"Cl93–H94": 1.28}, "stiff_vibrations_per_cm": [2979], "bonded_neighbours_Å": {"Cl93": "H94 1.28", "H94": "Cl93 1.28"}, "bader_charges_e": {"Cl93": -0.3, "H94": 0.3}, "homo_lumo_gap_eV": {"r²SCAN+rVV10": 7.79, "HSE06-D3(BJ)": 8.3}}, {"state": "the surface after the step", "is": "a minimum", "lengths_Å": {"La73–Cl93": 2.98}, "bonded_neighbours_Å": {"La73": "O85 2.33, O84 2.34, O67 2.42, O64 2.49, O68 2.68, Cl93 2.98", "La74": "O83 2.33, O86 2.33, O69 2.38, O68 2.63, O65 2.64, Cl93 3.00", "La79": "O88 2.28, O90 2.33, O70 2.46, O65 2.61, O64 3.00, Cl93 2.97, Cl91 3.06", "Cl93": "La79 2.97, La73 2.98, La74 3.00"}, "bader_charges_e": {"La73": 2.07, "La74": 2.07, "La79": 2.08, "Cl93": -0.79}, "gap_eV": {"r²SCAN+rVV10": 4.25, "HSE06-D3(BJ)": 5.25}, "band_edges_from_the_vacuum_eV": {"r²SCAN+rVV10": {"highest_filled": -6.31, "lowest_empty": -2.06}, "HSE06-D3(BJ)": {"highest_filled": -6.97, "lowest_empty": -1.72}}, "dipole_e_Å": -0.44, "other_bonds_since_the_reactants": "La60–O87, La74–Cl93, La76–Cl91, La78–Cl91 and La79–Cl93 formed, and La81–Cl91 parted"}, {"state": "the leaving gas", "is": "a molecule of H₂O", "lengths_Å": {"O82–H94": 0.96}, "stiff_vibrations_per_cm": [1637, 3782, 3885], "bonded_neighbours_Å": {"O82": "H94 0.96, H92 0.96", "H94": "O82 0.96"}, "bader_charges_e": {"O82": -1.24, "H94": 0.63}, "homo_lumo_gap_eV": {"r²SCAN+rVV10": 7.2, "HSE06-D3(BJ)": 7.96}}]}, "structures": {"about": "Positions in Å of the reacting groups and the atoms that hold them, with the vacuum along +z. The minima and saddles are r²SCAN+rVV10's. The slab is periodic in its plane, so two bonded atoms may be printed a cell apart.", "the surface before the step": "O64 0.23 0.27 14.25; O65 -1.83 3.27 14.28; O67 3.93 0.02 14.15; O68 1.86 3.39 14.22; O69 0.04 6.79 14.24; O70 -4.16 0.17 14.11; La73 2.01 1.08 15.73; La74 0.01 4.62 15.62; La79 -1.98 1.14 15.67; O82 0.05 2.44 16.68; O83 -1.97 5.66 16.23; O84 2.08 -1.17 16.22; O85 3.94 2.27 16.24; O86 1.95 5.69 16.34; O88 -3.89 2.26 16.32; O90 -2.02 -1.20 15.35; Cl91 -0.59 -0.25 17.93; H92 -0.04 2.06 17.57", "the surface after the step": "O64 0.26 0.22 14.19; O65 -1.79 3.27 14.31; O67 3.70 0.11 14.11; O68 1.84 3.36 14.30; O69 0.04 6.49 14.18; O70 -3.92 0.28 14.15; La73 2.10 1.05 15.65; La74 0.01 4.64 15.67; La79 -2.19 1.09 15.69; O83 -1.98 5.68 16.28; O84 2.00 -1.18 16.34; O85 3.99 2.24 16.29; O86 1.96 5.69 16.39; O88 -3.97 2.41 16.24; O90 -1.89 -1.22 15.51; Cl91 -3.94 -0.31 17.77; Cl93 -0.02 2.19 17.41"}, "notes_on_the_results": {"doubts": ["By the surface after the step, La60–O87 formed too. The equation doesn't show that, and the energies include it.", "One of the potential's lowest adsorbed complexes reacted as DFT relaxed it, by this step or another, so there may be a way with no barrier."]}, "run_times": ["search for the lowest product with the learned potential PET-MAD and D3(BJ), 2 runs (92 to 94 atoms): 199 to 270 s each on 16 vCPUs (AMD EPYC).", "r²SCAN+rVV10 relaxation in VASP, with the learned potential PET-MAD choosing the steps, 11 runs (90 to 94 atoms): 860 to 3,545 s each on 32 vCPUs (AMD EPYC, Intel Xeon).", "r²SCAN+rVV10 single point in VASP, after a rough start in RPBE, 11 runs (90 to 94 atoms): 496 to 1,225 s each on 32 vCPUs (AMD EPYC, Intel Xeon).", "r²SCAN+rVV10 relaxation of a molecule in VASP, with the learned potential PET-MAD choosing the steps, 2 runs (2 to 3 atoms): 57 to 76 s each on 8 vCPUs (AMD EPYC).", "r²SCAN+rVV10 single point of a molecule in VASP, after a rough start in RPBE, 2 runs (2 to 3 atoms): 84 to 91 s each on 8 vCPUs (AMD EPYC).", "relaxations with the learned potential PET-MAD and D3(BJ), 2 runs (91 to 92 atoms): 131 to 156 s each on 8 vCPUs (AMD EPYC).", "search for the step's paths with the learned potential PET-MAD and D3(BJ), 2 runs (94 atoms): 5,884 to 13,114 s each on 16 vCPUs (AMD EPYC).", "starts for a second search with the learned potential PET-MAD and D3(BJ), 2 runs (94 atoms): 145 to 221 s each on 8 vCPUs (AMD EPYC, Intel Xeon).", "searches for saddles and their ends with a learned potential, and not DFT, 2 runs (94 atoms): 138 to 157 s each on one shared H100.", "single points on a second search's paths with the learned potential PET-MAD and D3(BJ), 2 runs (94 atoms): 81 to 146 s each on 4 vCPUs (AMD EPYC, Intel Xeon).", "r²SCAN+rVV10 search for saddles and their ends in VASP, with the learned potential PET-MAD choosing the steps, 2 runs (94 atoms): 7,905 to 46,307 s each on 32 vCPUs (AMD EPYC).", "first guesses at the step's saddles with the learned potential PET-MAD and D3(BJ) (94 atoms): 300 s on 16 vCPUs (AMD EPYC).", "relaxations with a learned potential, and not DFT (91 atoms): 35 s on one shared H100.", "checks of the proposed structures with the learned potential PET-MAD and D3(BJ) (94 atoms): 42 s on 8 vCPUs (AMD EPYC).", "rev-vdW-DF2 single point of a molecule in VASP, after a rough start in RPBE, 2 runs (2 to 3 atoms): 35 to 48 s each on 8 vCPUs (AMD EPYC).", "RPBE single point of a molecule in VASP, after a rough start in RPBE, 2 runs (2 to 3 atoms): 18 to 26 s each on 8 vCPUs (AMD EPYC).", "HSE06-D3(BJ) single point of a molecule in VASP, after a rough start in RPBE, 2 runs (2 to 3 atoms): 27 to 37 s each on 8 vCPUs (AMD EPYC).", "rev-vdW-DF2 single point in VASP, after a rough start in RPBE, 2 runs (91 to 92 atoms): 687 to 773 s each on 16 vCPUs (AMD EPYC).", "RPBE single point in VASP, after a rough start in RPBE, 2 runs (91 to 92 atoms): 671 to 928 s each on 16 vCPUs (AMD EPYC).", "HSE06-D3(BJ) single point in VASP, after a rough start in RPBE, 2 runs (91 to 92 atoms): 1,103 to 1,502 s each on 32 vCPUs (AMD EPYC, Intel Xeon).", "r²SCAN+rVV10 force constants by finite differences in VASP, 2 runs (91 to 92 atoms): 17,717 to 18,655 s each on 32 vCPUs (AMD EPYC).", "r²SCAN+rVV10 force constants by finite differences in VASP, 2 runs (2 to 3 atoms): 331 to 359 s each on 8 vCPUs (AMD EPYC)."]}